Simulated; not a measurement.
{"formula": "C18H16IS8", "space_group": "P-1", "property": "relaxed structure and formation energy", "method": {"name": "r²SCAN+rVV10", "program": "dft", "known_error": "On molecular and organic crystals with hydrogen in our tests, none with a Hubbard U, it put 14 formation energies 0.1 eV per atom below their measured enthalpies, and made volumes 5% too small, on average. Its competing phases and elements may have used any of our builds. Put on one zero, their energies agreed within 0.13 meV per atom in nine of ten, but about one magnetic run in fifty ended in another state."}, "notes": ["The values with spin–orbit coupling rest on a further run, with no atom moved. All the others leave it out.", "The hull is built from a list of measured and predicted phases of these elements, in the same method. Most of those were relaxed by a learned potential and then loosely by DFT, which in a few left the potential's cell as it was.", "The states at the Fermi level are averaged over about 0.1 eV.", "The formation energy leaves out zero-point energy, which matters with so much hydrogen.", "The cohesive energy is relative to free atoms, and not to free molecules.", "An organic compound can lie far above the hull and still keep, since its bonds change only over high barriers.", "The groups are judged by their atoms' distances, and leave out bonds to metals.", "A label such as C1 counts that element's sites, in the structure's order.", "The formation energy is relative to graphite, H₂ molecules, orthorhombic S₈ and solid I₂.", "Our list of phases has no other structure of this formula, so none was compared."], "structure": {"cell": {"a": 6.308, "b": 7.231, "c": 12.479, "alpha": 76.57, "beta": 85.91, "gamma": 71.35}, "sites": [["C", "2i", 0.0727, 0.5635, 0.8093], ["C", "2i", 0.2115, 0.6199, 0.7128], ["C", "2i", 0.2439, 0.4827, 0.9059], ["C", "2i", 0.3557, 0.0891, 0.7541], ["C", "2i", 0.4011, 0.7289, 0.5322], ["C", "2i", 0.421, 0.5988, 0.7411], ["C", "2i", 0.4362, 0.9341, 0.2152], ["C", "2i", 0.448, 0.7996, 0.4243], ["C", "2i", 0.4622, 0.53, 0.8623], ["H", "2i", 0.0003, 0.4496, 0.7989], ["H", "2i", 0.0661, 0.3063, 0.1778], ["H", "2i", 0.1762, 0.5531, 0.9746], ["H", "2i", 0.2265, 0.0569, 0.8109], ["H", "2i", 0.2772, 0.3216, 0.9344], ["H", "2i", 0.3712, 0.9854, 0.1317], ["H", "2i", 0.3883, 0.6005, 0.1165], ["H", "2i", 0.4859, 0.6497, 0.8957], ["S", "2i", 0.1393, 0.7075, 0.5748], ["S", "2i", 0.2546, 0.8729, 0.3174], ["S", "2i", 0.2896, 0.179, 0.6165], ["S", "2i", 0.4, 0.3418, 0.3631], ["I", "1a", 0, 0, 0]], "relaxed_in": "r²SCAN+rVV10", "before_relaxation": {"source": "a measured one from the Crystallography Open Database", "space_group": "P-1", "cell": {"a": 6.391, "b": 7.362, "c": 12.77, "alpha": 73.98, "beta": 86, "gamma": 72.1}, "sites": [["C", "2i", 0.0813, 0.5594, 0.8063], ["C", "2i", 0.218, 0.6172, 0.71], ["C", "2i", 0.2486, 0.4848, 0.9024], ["C", "2i", 0.364, 0.0824, 0.7555], ["C", "2i", 0.4038, 0.7272, 0.5299], ["C", "2i", 0.4238, 0.5964, 0.7378], ["C", "2i", 0.4324, 0.9385, 0.2152], ["C", "2i", 0.4486, 0.7993, 0.423], ["C", "2i", 0.4664, 0.5248, 0.858], ["H", "2i", 0.0236, 0.4553, 0.8001], ["H", "2i", 0.0398, 0.3279, 0.1854], ["H", "2i", 0.1915, 0.5537, 0.9579], ["H", "2i", 0.2626, 0.0482, 0.807], ["H", "2i", 0.2739, 0.344, 0.9349], ["H", "2i", 0.3865, 0.9865, 0.1426], ["H", "2i", 0.4103, 0.5952, 0.1232], ["H", "2i", 0.4951, 0.625, 0.8859], ["S", "2i", 0.146, 0.7041, 0.5726], ["S", "2i", 0.2562, 0.8728, 0.3177], ["S", "2i", 0.2943, 0.1753, 0.6187], ["S", "2i", 0.3991, 0.3441, 0.3664], ["I", "1a", 0, 0, 0]]}}, "values": {"formation_energy_eV_per_atom": 0.07, "energy_above_hull_meV_per_atom": 189, "cohesive_energy_eV_per_atom": 4.63, "band_gap_eV": 0.0, "states_at_fermi_level_per_eV_per_atom": 0.11, "unenhanced_sommerfeld_coefficient_mJ_per_K2_per_mol_of_atoms": 0.27, "density_g_per_cm3": 1.95, "volume_Å3_per_atom": 12.2, "magnetic_order": "none", "formation_energy_with_spin_orbit_eV_per_atom": 0.07, "band_gap_with_spin_orbit_eV": 0.0, "states_at_fermi_level_with_spin_orbit_per_eV_per_atom": 0.11, "covalent_groups_of_non_metals_per_formula_unit": {"C9H8S4": 2}, "dimensions_of_bonding": 0, "is_polar": false, "nearest_neighbours_Å": {"C–H": 1.08, "C–C": 1.34, "C–S": 1.72, "H–I": 2.69}, "neighbours": {"C1, C3 and C9": "2 H at 1.09 to 1.10 Å (107 to 108° apart) and 2 C at 1.49 to 1.55 Å (C–C–C 103 to 108°)", "C2 and C6": "2 C at 1.34 to 1.49 Å (113° apart) and 1 S at 1.73 Å", "C4 and C7": "1 H at 1.08 to 1.09 Å, 1 C at 1.34 Å and 1 S at 1.72 to 1.73 Å (C–C–S 117 to 118°)", "C5 and C8": "1 C at 1.37 Å and 2 S at 1.74 to 1.75 Å", "H1, H2, H3, H4, H5, H6, H7 and H8": "1 C at 1.08 to 1.10 Å", "S1, S2, S3 and S4": "2 C at 1.72 to 1.75 Å (95° apart)", "I": "2 H at 2.69 Å (180° apart)"}, "lowest_mixture_of_other_formulas": [{"formula": "CH4", "space_group": "I-43m", "share_of_atoms": 0.465, "formation_energy_eV_per_atom": -0.258, "structure_is_from": "the Materials Project"}, {"formula": "C", "share_of_atoms": 0.326}, {"formula": "S", "share_of_atoms": 0.186}, {"formula": "I2", "share_of_atoms": 0.023}], "energy_above_that_mixture_meV_per_atom": 189}, "measured": ["Measured at an unlisted temperature: a = 6.391 Å, b = 7.362 Å, c = 12.770 Å, α = 73.98°, β = 86.00° and γ = 72.10° (Inorganic Chemistry, 2011; COD 4325015). The relaxed volume is 4.5% smaller. In the measured cell, the relaxed fractional coordinates put every atom but H within 0.08 Å of its measured place, and every H within 0.24 Å. A measured place of H is often rough, above all where it was found with X-rays, which hardly see H and put it too near the atom that it is bonded to.", "Measured: volume 12.78 Å³/atom (293 K, diffraction)."], "notes_on_the_results": {"notes": ["DFT reaches this structure both by itself and after a learned potential has taken the relaxation's first steps. No distortion of lower symmetry was looked for, except any that an order of spins or orbitals brings, so the crystal may be unstable against one.", "The strongest bonds, judged by their lengths, form separate C₉H₈S₄ groups and single I atoms, and the shortest contact between those is H–H at 2.44 Å. That joins two of one kind of part, and not parts of different kinds. Between atoms other than H it is C–C at 3.41 Å.", "No moments survive from a start with parallel spins.", "Its Fermi level lies about 0.9 eV above a gap of about 0.6 eV, with 3 electrons between them for every 43 atoms, and about 0.3 eV below a gap of about 1.4 eV, with 1 hole between them for every 43 atoms."]}, "run_times": {"relaxation_and_ground_state": ["The learned potential PET-MAD, first guess at the structure, which DFT may not use (43 atoms): 37 s on 4 vCPUs (AMD EPYC).", "r²SCAN+rVV10 single point, 5 runs (43 atoms): from 12 s (18 k-points, spin-polarised) to 59 s (192 k-points, spin-polarised) on 16 vCPUs (AMD EPYC), summing to 2.0 min.", "r²SCAN+rVV10 relaxation, 4 runs (43 atoms): from 23 s (36 k-points, 5 steps) to 63 s (90 k-points, 12 steps) on 16 vCPUs (AMD EPYC), summing to 2.4 min.", "r²SCAN+rVV10 single point with band energies (43 atoms, 100 k-points, bands at 292 k-points): 40 s on 16 vCPUs (AMD EPYC).", "r²SCAN+rVV10 single point with density of states (43 atoms, 40 k-points, 320-point k-mesh for the density of states): 25 s on 16 vCPUs (AMD EPYC).", "r²SCAN+rVV10+SOC single point with density of states (43 atoms, 40 k-points, 320-point k-mesh for the density of states): 1.7 min on 16 vCPUs (AMD EPYC).", "Together these used 2.0 vCPU-hours."]}}